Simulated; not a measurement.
{"property": "binding of a point defect to a dislocation", "host": "SiC", "host_structure": "4H", "dislocation": "Frank partial of vacancy type", "burgers_vector": "1/4[0001], 2.52 Å long", "line": "⟨11-20⟩", "fault_plane": "(0001)", "core": "Si core", "form": "a bonding that a classical potential proposed, split or spread over 6 Å", "defect": "interstitial Si", "series": ["Interstitials at the Frank partial of vacancy type (Si core) in 4H-SiC, by defect", "Interstitial Si at the dislocations of 4H-SiC, by dislocation"], "definition": "The defect's energy in the perfect crystal less that at its best place found at the core, each over the same cell without it, so that a positive value means attraction. The defect is defined by the atoms added and removed, and may take any shape. The main value has the Fermi level at the middle of each method's own gap, and on each side the charge that HSE06 makes stable there, among those found. The cores' own bands keep their filling.", "cell": "A periodic cell of 720 atoms, 12.3 Å long along the line, has two straight dislocations of opposite sign, joined by a ribbon of Frank stacking fault. Each lies 16 Å from the nearest other, and the cell was strained to cancel its mean stress, except along the line. The two cores are chemically unlike. One dislocation takes the defect.", "method": "Plane-wave PAW DFT in our DFT code, at 0 K, with no vibrations or spin–orbit coupling. Every run has a cutoff of 330 eV (the middle of its fade, and below the program's default for many elements) and Gaussian smearing of 0.01 eV. r²SCAN relaxed the structures, at its own lattice. The values in HSE06 and a dielectric-dependent r²SCAN hybrid (15.1% exact exchange, which is 1/ε∞ in r²SCAN) are single points on those. Each supercell's energy follows our DFT code's search for lower electronic states, magnetic ones included. The reference is a perfect supercell of 768 atoms with the same length along the line. Forces are under 0.02 eV/Å, at the k-point (¼, ¼, ¼). Charged cells have Kumagai and Oba's correction, with r²SCAN's static permittivity (a mean of 10.0), and the two cells are aligned by the potential at the atoms farthest from the cores. A charge counts only where our own test finds its carriers bound to the defect, and not spread through the cell or along a core. A carrier that only a hybrid's own relaxation would trap is missed.", "search": "At the core the learned potential PET-MAD made 96 relaxations, from unlike hollows and other places and from random leaps. At each charge of the main search another learned potential relaxed 76 starts. In 376 more in all, the interstitial had changed places with a near atom. DFT relaxed 43 structures: the lowest of those, and at other charges its own lowest and some with a bond opened. The perfect crystal was searched likewise, with 26 in DFT.", "known_errors": "This kind of calculation missed its small check against measurements. In Si, r²SCAN binds neutral O 44% and neutral B 90% more strongly than measured, and neutral Au 53% more weakly, though measurements average over sites. A weaker check of sites, mostly against images of nitride alloys, passed with 9 of 10: in eight cases in GaN, AlN and diamond (four from one experiment) r²SCAN puts the solute on the observed side of the core, as its size alone would, and in GaN it picks the dislocation that gathers more Al, but not the one that gathers more Mg. Binding energies in other hosts, and the charge levels, are unchecked. In 15 repeats, a cell with 1.8 times the atoms changed r²SCAN's binding by 0.025 eV (3%) on average, and by up to 0.08 eV (20%) for a charged dopant in GaAs. In 5, a longer line changed it by 0.016 eV (1%) on average. In 29 random cases, two searches from different seeds, one twice as wide and neither with exchanges of atoms, gave main values within 0.05 eV in 25. For a vacancy and an interstitial in SiC they differed by 0.6 and 0.7 eV (19 and 66%). In 6 cases the energy at some charge differed by over 0.1 eV, so the other charges and the levels are less sure. On 67 bindings in 14 semiconductors, r²SCAN in VASP differed by 0.024 eV (2%) on average, and at most by 0.18 eV (43%), for Cu in InP. That leaves out five in which VASP ended in another spin state, and those in which it gave no value. In 58 tests of r²SCAN, PBEsol and RPBE on small cells, these settings gave forces within 0.5% of those at 600 eV with the default cores.", "charge": {"at_the_core": 0, "in_the_perfect_crystal": 2}, "binding_energy_eV": {"r²SCAN": 6.01, "HSE06": 5.66, "dielectric-dependent r²SCAN hybrid": 6.07}, "agreement": "All find attraction. They span 0.41 eV, or 7% of their mean size.", "by_charge": {"+3": {"r²SCAN at the core": "1 C + 3 Si at 0.58–1.82 Å from the defect's middle, 1.0 μB, but not stable while the clean core is neutral, so the core itself may hold these carriers", "r²SCAN in the perfect crystal": "a central Si with 3 C at 1.83–1.84 Å, 1.0 μB"}, "+2": {"r²SCAN at the core": "2 Si + 2 C at 1.24–1.79 Å from the defect's middle, 0.0 μB", "r²SCAN in the perfect crystal": "a central Si with 3 C + 3 Si at 1.86–2.31 Å, 0.0 μB", "binding_eV": {"r²SCAN": 5.45, "HSE06": 5.32}}, "+1": {"r²SCAN at the core": "2 Si + 2 C at 1.24–1.80 Å from the defect's middle, 1.0 μB", "r²SCAN in the perfect crystal": "a central C with 1 C + 3 Si at 1.44–1.92 Å, 1.0 μB", "binding_eV": {"r²SCAN": 6.72}}, "0": {"r²SCAN at the core": "1 Si + 2 C at 1.11–1.51 Å from the defect's middle, 0.0 μB", "r²SCAN in the perfect crystal": "a central C with 1 C + 3 Si at 1.48–1.85 Å, 0.0 μB", "binding_eV": {"r²SCAN": 7.02, "HSE06": 6.86}}, "−1": {"r²SCAN at the core": "1 Si + 2 C at 1.10–1.48 Å from the defect's middle, 1.0 μB", "r²SCAN in the perfect crystal": "2 Si + 1 C at 1.01–2.11 Å from the defect's middle, 1.0 μB, and metastable, as freeing carriers to a band gains 0.47 eV"}, "−2": {"r²SCAN at the core": "1 Si + 2 C at 1.10–1.44 Å from the defect's middle, 0.0 μB, but not stable while the clean core is neutral, so the core itself may hold these carriers", "r²SCAN in the perfect crystal": "2 Si + 1 C at 0.97–2.09 Å from the defect's middle, 0.0 μB, and metastable, as freeing carriers to a band gains 0.30 eV"}}, "charge_levels": {"about": "Transitions between the charges that count, in eV above the perfect crystal's valence edge, so with no shallow, hydrogen-like ones. HSE06 has only the charges that r²SCAN makes stable in or near its gap, at the core or in the crystal. The core's are given only within the window in which the clean core stays neutral, as judged by the clean array's bands and by opening a bond to trap two carriers.", "r²SCAN": {"crystal's_gap": 2.61, "in_the_perfect_crystal": {"+3/+2": 0.53, "+2/0": 1.81}, "window": [0.57, 1.74], "at_the_core": {"+2/+1": 0.85, "+1/0": 1.19, "0/−1": 1.26}, "binding_eV_with_the_Fermi_level_at_the_window's_ends": [5.45, 7.37]}, "HSE06": {"crystal's_gap": 3.14, "in_the_perfect_crystal": {"+3/+2": 0.87, "+2/0": 2.17}, "window": [0.59, 2.27], "at_the_core": {"+2/+1": 1.28, "+1/0": 1.52, "0/−1": 1.69}, "binding_eV_with_the_Fermi_level_at_the_window's_ends": [5.03, 7.45]}}, "by_place": {"about": "r²SCAN's binding at each unlike place that it relaxed, with the charge 0 there and in the perfect crystal.", "columns": ["x from the core's middle (Å)", "y", "the clean site's volume (% over the crystal's)", "nearest atoms", "binding (eV)"], "rows": [[-0.6, 0.3, 7.6, "1 Si + 2 C at 1.11–1.51 Å from the defect's middle", 7.02], [-0.6, 0.3, 8.9, "2 Si + 2 C at 1.23–1.77 Å from the defect's middle", 6.69], [0.4, 0.4, 12.8, "4 Si + 1 C at 1.86–2.06 Å from the defect's middle", 6.22], [-0.6, 1.0, 11.9, "1 C + 3 Si at 0.74–1.95 Å from the defect's middle", 6.04], [-0.7, 0.5, 9.8, "1 C + 2 Si at 1.20–1.61 Å from the defect's middle", 5.93], [-0.8, 1.2, 9.1, "1 C + 4 Si at 0.68–2.01 Å from the defect's middle", 5.81], [0.4, 0.1, 12.4, "2 Si + 1 C at 1.41–2.09 Å from the defect's middle", 5.77], [-1.5, 1.1, 9.8, "a central C with 4 Si at 1.82–1.88 Å", 5.7], [-1.5, 1.0, 9.8, "a central C with 4 Si at 1.82–1.88 Å", 5.67], [-1.1, 0.8, 9.8, "1 C + 4 Si at 0.70–2.03 Å from the defect's middle", 5.56], [-1.0, 0.8, 9.8, "1 C + 3 Si at 0.43–1.87 Å from the defect's middle", 5.54], [0.5, -0.1, 12.4, "1 Si at 0.39 Å from the defect's middle", 5.43], [0.3, -0.2, 11.7, "3 Si at 0.65–2.00 Å from the defect's middle", 5.33], [1.4, -0.6, 12.3, "a central Si with 2 C + 2 Si at 1.90–2.34 Å", 4.94]]}, "structures_in_r²SCAN": {"about": "Of the main states. Atoms are given in Å from the middle of the defect, with z along the line, and at the core y normal to (0001). The crystal's nearest neighbours are 1.89 Å apart. An interstitial's clean site is the six nearest atoms of the clean cell.", "clean_core": {"period_ang": 3.08, "in_6.16_ang_of_line": {"rings_of_3_4_5_or_7_atoms": {"5": 6, "7": 10}, "atoms_without_their_four_usual_neighbours": {"Si bonded to 3 C and 1 Si": 8}}, "shortest_and_longest_bonds_ang": {"Si–C": [1.82, 2.07], "Si–Si": [2.26, 2.51]}, "least_and_greatest_bond_angle_deg": [85, 136]}, "at_the_core": {"ang_from_the_core's_middle": 0.7, "side": "the extra half-plane's (compressed)", "clean_site's_Voronoi_volume_percent_over_the_crystal's": 7.6, "electron's_potential_energy_at_the_clean_site_over_the_far_atoms'_eV": -0.01, "nearest_atoms": "1 Si + 2 C at 1.11–1.51 Å from the defect's middle", "host_atoms_that_moved_over_0.3_bonds": 3, "moment_added_to_the_cell_muB": 0.0, "atoms": ["Si -0.72 -0.84 0.00", "C -0.89 0.95 0.00", "C 1.02 -1.12 -0.01", "Si -0.35 1.40 1.74", "Si -0.40 1.40 -1.80", "Si 2.51 -0.12 -0.02", "C -1.56 -1.43 1.57", "C -1.57 -1.43 -1.56", "Si -2.64 1.53 0.05", "Si 1.05 -2.91 0.00", "C 0.70 0.44 2.98", "C 0.58 0.48 -3.13", "Si -0.39 -1.13 3.02", "Si -0.41 -1.11 -3.04", "Si 2.55 2.20 0.00"]}, "in_the_perfect_crystal": {"nearest_atoms": "a central Si with 3 C + 3 Si at 1.86–2.31 Å", "host_atoms_that_moved_over_0.3_bonds": 1, "moment_added_to_the_cell_muB": 0.0, "charge_correction_eV": 0.32, "atoms": ["Si 0.00 0.00 0.00", "C -1.76 0.60 0.00", "C 0.88 0.60 -1.52", "C 0.88 0.60 1.52", "Si 0.89 -1.46 -1.55", "Si 0.89 -1.46 1.55", "Si -1.79 -1.46 0.00", "Si -0.98 1.33 1.69", "Si -0.98 1.33 -1.69", "Si 1.95 1.33 0.00", "C -0.92 -2.02 1.59", "C -0.92 -2.02 -1.59", "C 1.84 -2.02 0.00"]}}, "run_times": ["r²SCAN relaxation of the host alone in the dipole's cell, with a search for lower electronic states, in our DFT code (720 atoms): 504 s on 16 vCPUs (AMD EPYC).", "a search of a defect's sites and shapes, with the learned potential PET-MAD, 2 runs (720 to 768 atoms): 601 to 687 s each on 16 vCPUs (AMD EPYC).", "r²SCAN relaxation of the defect in the dipole's cell, with a search for lower electronic states, in our DFT code, 33 runs (721 atoms): 693 to 5,995 s each on 16 vCPUs (AMD EPYC, Intel Xeon).", "relaxations with a learned potential, and not DFT, 22 runs (721 to 769 atoms): 15 to 49 s each on one shared H100.", "r²SCAN relaxation of the defect in the dipole's cell, with a search for lower electronic states, in our DFT code, 10 runs (721 atoms): 30 to 57 s each on one H100.", "HSE06 single point of the defect in the dipole's cell, with a search for lower electronic states, in our DFT code, 3 runs (721 atoms): 40 to 46 s each on one H200.", "HSE06 single point of the host alone in the dipole's cell, with a search for lower electronic states, in our DFT code (720 atoms): 39 s on one H200.", "HSE06 single point of the defect in the dipole's cell, with a search for lower electronic states, in our DFT code, 3 runs (721 atoms): 42 to 45 s each on one H100.", "r²SCAN relaxation of carriers that the clean core traps, in the dipole's cell, with a search for lower electronic states, in our DFT code, 2 runs (720 atoms): 547 to 781 s each on 16 vCPUs (AMD EPYC).", "HSE06 single point of carriers that the clean core traps, in the dipole's cell, with a search for lower electronic states, in our DFT code (720 atoms): 39 s on one H200.", "dielectric-dependent r²SCAN hybrid single point of the defect in the dipole's cell, with a search for lower electronic states, in our DFT code (721 atoms): 59 s on one H100.", "dielectric-dependent r²SCAN hybrid single point of the host alone in the dipole's cell, with a search for lower electronic states, in our DFT code (720 atoms): 57 s on one H200.", "r²SCAN relaxation of the host alone in the perfect supercell, with a search for lower electronic states, in our DFT code (768 atoms): 617 s on 16 vCPUs (AMD EPYC).", "r²SCAN relaxation of the defect in the perfect supercell, with a search for lower electronic states, in our DFT code, 25 runs (769 atoms): 656 to 3,664 s each on 16 vCPUs (AMD EPYC).", "r²SCAN relaxation of the defect in the perfect supercell, with a search for lower electronic states, in our DFT code (769 atoms): 53 s on one H100.", "HSE06 single point of the defect in the perfect supercell, with a search for lower electronic states, in our DFT code, 2 runs (769 atoms): 47 to 48 s each on one H100.", "HSE06 single point of the host alone in the perfect supercell, with a search for lower electronic states, in our DFT code (768 atoms): 44 s on one H200.", "HSE06 single point of the defect in the perfect supercell, with a search for lower electronic states, in our DFT code, 2 runs (769 atoms): 42 to 48 s each on one H200.", "dielectric-dependent r²SCAN hybrid single point of the defect in the perfect supercell, with a search for lower electronic states, in our DFT code (769 atoms): 67 s on one H100.", "dielectric-dependent r²SCAN hybrid single point of the host alone in the perfect supercell, with a search for lower electronic states, in our DFT code (768 atoms): 69 s on one H200."]}